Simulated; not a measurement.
{"formula": "Mn2Cu2Al3", "space_group": "Cmmm", "property": "magnetic ground state among collinear orders", "method": {"name": "r²SCAN", "program": "dft", "known_error": "On metals of V to Ni other than oxides and halides in our tests, it told rightly whether a magnet has a net moment or is an antiferromagnet in 82 of 96, made strong magnets' net moments 14% too large on average, and gave moments to 13 of 22 that have no magnetic order. Its competing phases and elements may have used any of our builds. Put on one zero, their energies agreed within 0.13 meV per atom in nine of ten, but about one magnetic run in fifty ended in another state."}, "notes": ["The moments are spins alone, and a site's is that within a sphere whose radius is about 0.4 of its atom's shortest bond.", "Plain r²SCAN's moments in the antiferromagnetic metals that we tested were about right where the measured ones are large, but 1 to 2 μB too high where those are about 2 μB or less. Plain r²SCAN also gives moments, small or large, to many metals that have no magnetic order."], "caution": "Some of these results are doubtful; see the notes after them.", "values": {"magnetic_order": "antiferromagnetic", "kind_of_order_is_decided_in_this_method": true, "net_moment_μB_per_formula_unit": 0.0, "site_moments_μB": {"Mn": [3.24, -3.24]}, "list_of_orders": [{"order": "the ground state's order (spins opposed in none of the Mn–Mn pairs at 2.63 Å, none at 2.67 Å, all at 3.87 Å and half at 6.72 Å)", "energy_meV_per_magnetic_atom": -43}, {"order": "parallel spins", "energy_meV_per_magnetic_atom": 0}, {"order": "spins opposed in none of the Mn–Mn pairs at 2.63 Å, none at 2.67 Å, none at 3.87 Å and all at 6.72 Å", "energy_meV_per_magnetic_atom": 3.8}, {"order": "spins opposed in all of the Mn–Mn pairs at 2.63 Å, all at 2.67 Å, none at 3.87 Å and none at 6.72 Å", "energy_meV_per_magnetic_atom": 9.6}]}, "structure": {"cell": {"a": 3.848, "b": 18.226, "c": 2.7}, "sites": [["Mn", "4i", 0, 0.0726, 0], ["Cu", "4i", 0, 0.2109, 0], ["Al", "2c", 0.5, 0, 0.5], ["Al", "4j", 0, 0.3443, 0.5]], "relaxed_in": "r²SCAN", "starting_structure": "a calculated one from the Alexandria database"}, "ground_state": {"method": "r²SCAN", "program": "dft", "energy_above_hull_meV_per_atom": 53}, "notes_on_the_results": {"notes": ["By their coarse meshes of k-points, the list's energies can be several meV off.", "Spins are parallel out to 3.78 Å, and opposed in all of the Mn–Mn pairs at 3.85 Å and in all at 4.67 Å. The spins form alternating (110) layers, 3.8 Å apart.", "This is the lowest state found from 12 collinear starts. The list's distances and energies, per Mn, are from rougher runs with fewer k-points, on the structure relaxed from parallel spins. With the two compared states relaxed and with the full k-points, this state lies 49 meV per Mn below parallel spins. The list leaves out further states, from +35 up."]}}